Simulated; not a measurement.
{"formula": "AgZn2Ga3", "space_group": "Fddd", "property": "orbital make-up of the electronic states", "method": {"name": "r²SCAN, with Löwdin's projections of the states", "program": "our DFT code", "known_error": "In our tests on 61 crystals, our DFT code and VASP agreed within 0.05 eV on a centre and 1 point on a share nine times in ten, but another choice of orbitals often changes a share by 10 to 60% of itself, and typically moves a centre by 0.1 eV, or by 0.3 for an early metal's d and 0.7 for a metal's p."}, "notes": ["Our DFT code projects the states on free atoms' orbitals, made orthogonal by Löwdin's method, and our own script averages over energy, so counts and shares are approximate.", "A shell's centre is the mean energy of the middle 80% of its filled states, over all its element's atoms, and its marks are the means around their 10% and 90% points. Its count includes its share of the bonds, so a formally empty shell has one too.", "In our tests against measurement (in arXiv:1505.05245 and arXiv:2007.11150), r²SCAN put the d states of Zn and Cd 1.6 to 3.2 eV too high.", "Energies are from the Fermi level, and states are counted down to −12 eV, or −17 for Zn 3d, Ga 4s and Ga 4p. A shell may have gaps between its marks, so its centre is a mean and needn't be a level. Weight in a distant band can pull a mark far out, and the centre too.", "Densities of states are of both spins, and are converged to about 5%, except beside narrow peaks and in dips. Those at the Fermi level are averaged over about 0.1 eV, so beside a steep edge they take in its tail.", "The rest of the states lies in shells that aren't named, such as most elements' outer s, or in no orbital, as between the atoms. Most metals' empty p shells aren't projected on, so their neighbours' counts and shares take in part of that weight.", "The remaining notes are on the crystal's structure and ground state.", "The crystal's relaxation began in space group C2/c with 12 atoms in the primitive cell, and ended within 0.03 Å of the higher symmetry of space group Fddd."], "structure": {"origin_choice": 2, "cell": {"a": 5.063, "b": 7.666, "c": 20.763}, "sites": [["Ag", "8a", 0.125, 0.125, 0.125], ["Zn", "16g", 0.125, 0.125, 0.2889], ["Ga", "8b", 0.125, 0.125, 0.625], ["Ga", "16g", 0.125, 0.125, 0.4565]], "relaxed_in": "r²SCAN", "starting_structure": "a calculated one from the Alexandria database"}, "values": {"filled_shells": {"Ag 4d": {"electrons_per_atom": 9.7, "centre_eV": -5.64, "lower_mark_eV": -6.7, "upper_mark_eV": -4.4}, "Zn 3d": {"electrons_per_atom": 10.0, "centre_eV": -7.95, "lower_mark_eV": -8.3, "upper_mark_eV": -7.5}, "Ga 4s": {"electrons_per_atom": 1.3, "centre_eV": -6.39, "lower_mark_eV": -10.0, "upper_mark_eV": -1.8}, "Ga 4p": {"electrons_per_atom": 2.5, "centre_eV": -3.94, "lower_mark_eV": -8.6, "upper_mark_eV": -0.8}}, "states_at_the_fermi_level_per_eV_per_atom": 0.27, "mean_states_per_eV_per_atom_in_ranges_from_the_fermi_level": {"−1.5 to 0 eV": 0.28, "−0.3 to 0 eV": 0.25, "0 to 0.3 eV": 0.28, "0 to 1.5 eV": 0.32}, "shares_at_the_fermi_level_percent": {"Ga 4p": 56, "Ga 4s": 16, "Ag 4d": 4, "Zn 3d": 1, "the rest": 23}, "states_at_the_fermi_level_per_eV_per_atom_of_its_element": {"Ag 4d": 0.063, "Zn 3d": 0.01, "Ga 4s": 0.087, "Ga 4p": 0.3}}, "ground_state": {"method": "r²SCAN", "program": "our DFT code", "energy_above_hull_meV_per_atom": 99, "magnetic_order": "none"}, "notes_on_the_results": {"notes": ["Within 1.5 eV of the Fermi level the density of states, per eV and atom and averaged over about 0.1 eV, is highest (0.36) at +1.30 eV. Within 1.5 eV of the Fermi level it is lowest (0.24) at −0.10 eV."]}, "run_times": {"this_property": ["Our DFT code, r²SCAN single point with density of states (12 atoms, 324 k-points, 1,792-point k-mesh for the density of states): 54 s on 16 vCPUs (AMD EPYC)."]}}